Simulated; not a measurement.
{"formula": "FeHC5O4", "space_group": "C2/m", "property": "magnetocrystalline anisotropy and orbital moments", "method": {"name": "r²SCAN with spin–orbit coupling, by second variation with a local stand-in for r²SCAN's exchange–correlation kernel in the spins' response", "program": "dft", "known_error": "On 20 ferromagnetic metals in our tests, given their measured structures and orders, it had the measured easy direction for 15 and the anisotropy constant within a factor of two for 10, but another order can reverse its sign."}, "notes": ["These values belong to the calculated collinear order, which may well not be the real one, and another order would have others.", "The finest k-mesh has 768 points, with 238 empty bands and a smearing of 0.1 eV.", "An element's sites are numbered as they come in the structure.", "The remaining notes are on the crystal's structure and ground state.", "Without a U, r²SCAN can turn an insulating oxide or halide with moments into a metal.", "r²SCAN can give a metal moments that are too large, or that the real one lacks, and can choose the wrong order."], "caution": "The crystal's structure or ground state is in some doubt; see the notes after the results.", "values": {"anisotropy_constant_MJ_per_m3": null}, "structure": {"cell": {"a": 6.183, "b": 17.401, "c": 4.611, "beta": 116.25}, "sites": [["Fe", "4g", 0, 0.2092, 0], ["H", "4i", 0.1908, 0, 0.4371], ["C", "4i", 0.3288, 0, 0.6844], ["C", "8j", 0.0893, 0.4297, 0.1618], ["C", "8j", 0.2122, 0.3603, 0.3504], ["O", "8j", 0.201, 0.135, 0.347], ["O", "8j", 0.2384, 0.3004, 0.2065]], "relaxed_in": "r²SCAN", "starting_structure": "a measured one from the Crystallography Open Database"}, "ground_state": {"method": "r²SCAN", "program": "dft", "energy_above_hull_meV_per_atom": 166, "magnetic_order": "ferromagnetic", "kind_of_order_is_decided_in_this_method": false}, "notes_on_the_results": {"notes": ["None of the figures below is given as a value, since it is an oxide or a halide that comes out as a metal, which is often false and then spoils the anisotropy.", "Spin–orbit coupling is added to the collinear state by second variation. In r²SCAN the spin moments within atomic spheres are Fe 3.45, O1 0.05, O2 0.04 μB. The net spin moment gives μ₀M = 0.42 T.", "The easiest direction comes out as [0.45 0.23 1]. Spins along [1 −0.13 0.28] cost 0.68 meV per magnetic atom more, and along [−0.05 −0.22 1], the hardest, 0.92. The barrier between the first two is K = 0.99 MJ/m³, to within about 0.01 from the k-points and their smearing. The order has less symmetry than the crystal, and these directions are for one of its domains.", "Orbital moments within atomic spheres, in second variation, with the spins along [0.45 0.23 1] and then along [1 −0.13 0.28], and positive where parallel to the atom's spin: Fe 0.057 and 0.038 μB.", "The remaining notes are on the crystal's structure and ground state.", "A distortion to a lower symmetry strains the crystal by up to 0.2% and shifts atoms by up to 0.05 Å, which is averaged out in the structure that is given."]}, "run_times": {"this_property": ["r²SCAN single point with force-theorem magnetic anisotropy, 2 runs (44 atoms, 96 k-points, spin-polarised): 4.4 min and 17 min (768-point k-mesh for the non-self-consistent bands) on 16 vCPUs (AMD EPYC).", "pymatgen, Ewald sums of magnetic dipoles: 1 s on 4 vCPUs (Intel Xeon).", "Together these used 5.6 vCPU-hours."]}}